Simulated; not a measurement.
{"formula": "Rb2O", "space_group": "Fm-3m", "property": "relaxed structure and ground state", "method": {"name": "vdW-DF-cx", "program": "VASP 6.6.1", "in_general": "The crystal is relaxed with density functional theory in VASP, a plane-wave PAW code, using vdW-DF-cx, a nonlocal van der Waals functional, with spin. DFT starts from a learned potential's guess (PET-MAD or PET-OMat) where that lies near the starting structure, and from the starting structure too where the guess goes far. A few collinear magnetic orders are tried wherever a moment survives, and the relaxation keeps the starting symmetry unless such an order lowers it. All this is at 0 K, for perfectly ordered crystals, without zero-point energy, spin–orbit coupling or a Hubbard U. VASP gives the energies, forces and stresses, and our own optimiser moves the atoms and the cell, with the stress corrected for the finite cutoff."}, "structure": {"cell": {"a": 6.717}, "sites": [["Rb", "8c", 0.25, 0.25, 0.25], ["O", "4a", 0, 0, 0]], "relaxed_in": "vdW-DF-cx", "starting_structure": "a measured one from the Crystallography Open Database", "before_relaxation": {"space_group": "Fm-3m", "cell": {"a": 6.74}, "sites": [["Rb", "8c", 0.25, 0.25, 0.25], ["O", "4a", 0, 0, 0]]}}, "values": {"volume_Å3_per_atom": 25.25, "density_g_per_cm3": 4.1, "formation_energy_eV_per_atom": -1.039, "band_gap_eV": 1.53, "least_direct_gap_eV": 2.21, "magnetic_order": "none"}, "measured": ["Measured at an unlisted temperature: a = 6.740 Å (Wyckoff, Crystal Structures, volume 1, 1963; COD 9009067). The relaxed volume is 1.0% smaller."], "notes_on_the_results": {"notes": ["Relaxed Rb₂O: space group Fm-3m, 3 atoms in the primitive cell, 25.25 Å³ per atom, 4.10 g/cm³", "Neighbours: Rb has 4 O at 2.91 Å [RbO₄ tetrahedron]. O has 8 Rb at 2.91 Å [ORb₈ cube]. The shortest Rb–Rb distance is 3.36 Å.", "Formation energy: −1.039 eV per atom, from bcc Rb (space group Im-3m) and O₂ molecules.", "Magnetism: no moments survive from a start with parallel spins.", "Band gap (vdW-DF-cx): 1.53 eV, indirect, from X to Γ. The least direct gap is 2.21 eV, at Γ."]}, "run_times": {"this_calculation": ["VASP, vdW-DF-cx single point, 2 runs (3 atoms): 16 s (4×4×4 k-mesh, spin-polarised, light settings) and 16 s (7×7×7 k-mesh) on 16 vCPUs (AMD EPYC).", "The learned potential PET-OMat, finite-difference Hessian to precondition DFT's relaxation (3 atoms): 9 s on 4 vCPUs (Intel Xeon).", "VASP, vdW-DF-cx relaxation (3 atoms, 4×4×4 k-mesh, 3 steps): 35 s on 16 vCPUs (AMD EPYC).", "VASP, vdW-DF-cx single point with band energies (3 atoms, 5×5×5 k-mesh, bands at 65 k-points): 27 s on 16 vCPUs (AMD EPYC).", "Together these used 26 vCPU-minutes."]}}